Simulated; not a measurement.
{"formula": "MoSeS", "space_group": "R3m", "property": "point defect", "of": {"defect": "Nb on Mo's site"}, "method": {"name": "DD-RSH-CAM supercell at one k-point, with the atoms held where r²SCAN+rVV10 left them after a search in PBEsol, and corrected for its size", "program": "VASP 6.6.1, with our DFT code for the band gap and the permittivities, and pydefect 0.10.1 for the correction", "known_error": "Four deep acceptors' levels were 0.4 to 1.2 eV deeper than measured."}, "notes": ["Charges from +1 to −1 were calculated, in a supercell of 48 atoms whose images lie 9.8 Å apart. There, at one mean-value k-point, away from Γ, VASP relaxed eight defect structures with PBEsol, and then, with r²SCAN+rVV10, the best at each charge that the defect held. A relaxation stops, often at its first step in the second functional, once it is predicted to gain under 4 meV more in the first or 8 meV in the second, and that gain is counted. One that runs out of steps may have up to 50 meV left. The size correction (after Kumagai and Oba) uses a static permittivity of 6.6 to 16.0 by axis.", "Where Nb has a partly filled d or f shell, its levels are less sure, since its structures and spins are r²SCAN's, and a hybrid too can misplace such a shell.", "Only the nearest neighbours are listed, so longer bonds may be left out.", "A shallow level's depth isn't the hybrid's own, since the model takes its mass and permittivity from the study in r²SCAN."], "caution": "The crystal's structure or ground state is in some doubt; see the notes after the results.", "values": {"host_band_gap_eV": 1.35, "stable_charges": [0, -1], "transition_levels": [{"charges": "0/-1", "above_valence_band_eV": 0.08, "below_conduction_band_eV": 1.27, "kind": "shallow acceptor"}]}, "structure": {"cell": {"a": 3.241, "c": 19.07}, "sites": [["Mo", "3a", 0, 0, 0], ["Se", "3a", 0, 0, 0.2447], ["S", "3a", 0, 0, 0.4131]], "relaxed_in": "r²SCAN+rVV10", "starting_structure": "a calculated one from the Open Quantum Materials Database"}, "ground_state": {"method": "r²SCAN+rVV10", "program": "our DFT code", "energy_above_hull_meV_per_atom": 7, "magnetic_order": "none"}, "notes_on_the_results": {"notes": ["VASP then ran DD-RSH-CAM on two of the defect's structures and on the perfect cell, with the atoms held. Those are the states that were stable in r²SCAN or might become so, and the hybrid hasn't tested any other charge. The valence-band top is the perfect cell's highest level, moved by r²SCAN's step from its k-point to the true top, and the gap of 1.3 eV is DD-RSH-CAM's by our DFT code. DD-RSH-CAM's share of exact exchange falls from 100% at short range to 8% at long range, which is the inverse of the crystal's electronic permittivity, and is half way between at 0.4 Å. Where a band edge is made of d levels whose shell isn't full, DD-RSH-CAM's gap can be far too wide: by 1 to 3 eV in the monoxides from MnO to NiO (Liu et al., 2020, J. Phys.: Condens. Matter 32, 015502). In our tests it is 0.7 eV too wide in TiO₂, whose shell is empty, and in LiCoO₂, whose cobalt has no moment, it is 6.5 eV where HSE06 gives 4.2.", "As the Fermi level rises through the gap, the defect's charge goes from 0 to −1. (0/−1) is shallow: no deeper state of its hole was found, and a hydrogen-like model with a calculated band mass of 0.82 free-electron masses binds it by roughly 0.079 eV. No positive state was found to be stable in the gap.", "Counting from the valence-band top, the study from r²SCAN+rVV10's energies, in HSE06's gap of 1.4 eV, has (0/−1) shallow, about 0.079 eV from the valence-band top by a hydrogen-like model.", "At a charge of −1, it has 3 S at 2.47 Å and 3 Se at 2.57 Å, where Mo had 3 S at 2.41 Å and 3 Se at 2.52 Å.", "The remaining notes are on the crystal's structure and ground state.", "At its size, the gap in r²SCAN+rVV10 is typically 20 to 40% too narrow, by our tests, and can be under half the real one."]}, "run_times": {"this_property": ["Our DFT code, r²SCAN DFPT permittivity and Born charges with their ground state (3 atoms, 338 k-points, further k-points of its own for the field's response): 16 s on 4 vCPUs (AMD EPYC).", "Our DFT code, RPA@r²SCAN dielectric matrix at one q-point with its ground state (3 atoms, 16 k-points, 519 empty bands, 150 eV screening cutoff): 6 s on 4 vCPUs (AMD EPYC).", "Our DFT code, DD-RSH-CAM single point (3 atoms, 432 k-points): 16 s on 16 vCPUs (AMD EPYC).", "Our DFT code, DD-RSH-CAM's screened stand-in single point with band energies (3 atoms, 432 k-points, bands at 3 k-points): 47 s on 16 vCPUs (AMD EPYC).", "Our DFT code, r²SCAN single point, 2 runs (3 atoms): 3 s (196 k-points) and 4 s (722 k-points) on 4 vCPUs (AMD EPYC).", "Our DFT code, r²SCAN single point with band energies, 3 runs (3 atoms): from 4 s (196 k-points, bands at 37 k-points) to 6 s (432 k-points, bands at 4 k-points) on 4 vCPUs (AMD EPYC), summing to 16 s.", "Our DFT code, HSE06 single point with band energies (3 atoms, 432 k-points, bands at 3 k-points): 39 s on 16 vCPUs (AMD EPYC).", "Our DFT code, r²SCAN DFPT Γ-point phonons, permittivity and Born charges with their ground state (3 atoms, 338 k-points, further k-points of its own for the field's response): 28 s on 4 vCPUs (AMD EPYC).", "pydefect, finite-size charge corrections, 9 runs: 2 to 4 s each on 4 vCPUs, summing to 22 s.", "Its runs, timed or not, include those on the perfect crystal, and the semilocal search for the defect's structures."]}}